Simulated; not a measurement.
{"formula": "ScTi2Mn9", "space_group": "R-3m", "property": "Bader charges", "method": {"name": "r²SCAN, with Bader's analysis of the density", "program": "our DFT code", "known_error": "In our tests on over 100 crystals, our DFT code's and VASP's mean charges of an element differed by 0.01 e in the median, and by about 0.3 e at most, in perchlorates, where our DFT code's match a calculation with all the electrons."}, "notes": ["Sites are numbered by element in the order of the structure's list, and are given only where an element's atoms differ by 0.05 e or more.", "A Bader charge is not an oxidation state: in a salt it's usually smaller, and in an alloy it also counts how the atoms share the space.", "Our own script averages the atoms' charges, and gives any maximum of the density on a bond between two like atoms of a non-metal or metalloid to those atoms.", "Electrons between the atoms, as in an electride, count as an atom's unless the density has a maximum there.", "The remaining notes are on the crystal's structure and ground state.", "r²SCAN can give a metal moments that are too large, or that the real one lacks, and can choose the wrong order.", "r²SCAN's large moments on Mn made several metals' volumes over 5% too large in our tests."], "caution": "The crystal's structure or ground state is in some doubt; see the notes after the results.", "structure": {"cell": {"a": 5.146, "c": 23.602}, "sites": [["Sc", "3a", 0, 0, 0], ["Ti", "6c", 0, 0, 0.1443], ["Mn", "3b", 0, 0, 0.5], ["Mn", "6c", 0, 0, 0.3336], ["Mn", "18h", 0.1643, 0.8357, 0.2452]], "relaxed_in": "r²SCAN", "starting_structure": "a calculated one from the Alexandria database"}, "values": {"mean_charges_e": {"Sc": 1.56, "Ti": 1.17, "Mn": -0.43}, "charges_of_unlike_sites_e": {"Mn1": -0.57, "Mn2": -0.37, "Mn3": -0.43}, "mean_basin_volumes_Å3": {"Sc": 12.1, "Ti": 12.1, "Mn": 16.0}}, "ground_state": {"method": "r²SCAN", "program": "our DFT code", "energy_above_hull_meV_per_atom": 83, "magnetic_order": "ferrimagnetic", "kind_of_order_is_decided_in_this_method": false}, "notes_on_the_results": {"notes": ["The remaining notes are on the crystal's structure and ground state.", "The magnetic order is undecided, since the lowest states are too close to rank with confidence."]}, "run_times": {"this_property": ["Our DFT code, r²SCAN single point with Bader charges (12 atoms, 784 k-points, spin-polarised): 49 s on 16 vCPUs (AMD EPYC)."]}}